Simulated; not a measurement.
{"formula": "Sr3GeP4", "space_group": "Pnma", "property": "refractive index and optical absorption", "method": {"name": "r²SCAN+rVV10 by independent particles, moved to HSE06's gap, without excitons, local fields, phonons or spin–orbit coupling", "program": "dft", "known_error": "In our tests on 54 crystals with direct gaps over 1.2 eV, it missed the refractive index measured below the gap by 3% on average, while Abbe numbers were about a quarter too high, and absorption near the edge was often only half the measured."}, "notes": ["Local fields, which are strong in a molecule or a molecular ion, would lower the index most along its bonds, and can halve the birefringence.", "The onsets share the error of HSE06's gap. In our tests on 150 semiconductors to which it gave 1 to 4 eV, HSE06 missed the measured gap by 0.3 eV on average, and was up to about 1 eV too narrow in ionic ones.", "Coordinates of k are in the reciprocal axes of the conventional cell."], "caution": "The crystal's structure or ground state is in some doubt; see the notes after the results.", "structure": {"cell": {"a": 8.114, "b": 10.301, "c": 9.528}, "sites": [["Sr", "4c", 0.1626, 0.25, 0.0862], ["Sr", "8d", 0.0461, 0.5493, 0.3116], ["Ge", "4c", 0.2692, 0.25, 0.5469], ["P", "4c", 0.0408, 0.25, 0.4022], ["P", "4c", 0.1975, 0.25, 0.776], ["P", "8d", 0.1235, 0.5406, 0.9669]], "relaxed_in": "r²SCAN+rVV10", "starting_structure": "a calculated one from the Alexandria database"}, "values": {"refractive_index_at_long_wavelengths": 3.31, "electronic_permittivity": 10.9, "refractive_index_at_589_nm": 3.56, "refractive_index_at_589_nm_by_polarisation": {"along a": 4.01, "along b": 2.83, "along c": 3.84}, "birefringence_at_long_wavelengths": 0.598, "birefringence_at_589_nm": 1.177, "abbe_number": null, "onset_of_direct_absorption_at_1_per_μm_eV": 1.35, "onset_above_band_gap_eV": 0.04, "onset_of_direct_absorption_at_10_per_μm_eV": 1.63, "direct_absorption_at_589_nm_per_μm": 21, "efficiency_of_an_ideal_solar_cell_0.5_μm_thick_by_direct_absorption_percent": 32.5}, "ground_state": {"method": "r²SCAN+rVV10", "program": "dft", "energy_above_hull_meV_per_atom": 75, "magnetic_order": "none"}, "notes_on_the_results": {"notes": ["Every transition is moved up by 0.39 eV, which makes the least direct gap 1.35 eV, as in HSE06. The band gap in HSE06 is 1.32 eV, and without phonons nothing is absorbed between the two.", "The transition across r²SCAN+rVV10's least direct gap, at a point near k = (0.13, 0, 0), is allowed: its Kane energy 2|p|²/m is 2.68 eV, as a mean over polarisations (0.00 along a, 8.1 along b and 0.00 along c).", "Some polarisation reaches 1 per μm at 1.35 eV, and at 1.73 eV all of them do, a spread of 0.37 eV. By axis, it is first reached at 1.73 eV along a, 1.35 eV along b and 1.65 eV along c.", "Up to 8 eV, the mean ε₂, smoothed by 0.1 eV, has a peak of 12 at 3.6 eV.", "Light of 589 nm lies above the direct gap, so the index there is the real part of a complex one, which we haven't tested and which can change fast with the wavelength. The mean index doesn't rise from 656 nm to 486, where it is 3.70 and 3.43, so it has no Abbe number.", "Sunlight (AM1.5G) offers 35.5 mA/cm² above the band gap of 1.32 eV, of which a film 500 nm thick on a mirror, with no reflection at its front, absorbs 34.5. With only the radiative loss of a perfect absorber with that gap, a film's efficiency would be 32.5%.", "The remaining notes are on the crystal's structure and ground state.", "At its size, the gap in r²SCAN+rVV10 is typically 20 to 40% too narrow, by our tests, and can be under half the real one."]}, "run_times": {"this_property": ["HSE06 single point with band energies (32 atoms, 12 k-points, bands at 8 k-points): 31 s on 32 vCPUs (AMD EPYC).", "r²SCAN+rVV10 single point with independent-particle optics (32 atoms, 54 k-points, 333 bands, k·p interpolation between the k-points): 96 s on 16 vCPUs (AMD EPYC).", "r²SCAN+rVV10 single point with independent-particle optics (32 atoms, 54 k-points, 1 k-point for the optics, 108 empty bands): 42 s on 16 vCPUs (AMD EPYC).", "Together these used 53 vCPU-minutes."]}}